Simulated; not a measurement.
{"formula": "RbTlCdO2", "space_group": "C2/m", "property": "effective masses", "method": {"name": "r²SCAN+rVV10 without spin–orbit coupling or phonons, as the bare bands' conductivity masses, averaged over each edge's carriers at 300 K", "program": "The DFT code and BoltzTraP2 26.3.1", "known_error": "In our tests against HSE06 with spin–orbit coupling, r²SCAN's mean masses were 8% off for the electrons of 12 semiconductors and 13% off for the holes of nine, which were mostly too light."}, "notes": ["A carrier's mass is the harmonic mean over directions.", "The distance to the next band is the least at one k-point, among the states within 0.1 eV of the edge.", "Spin–orbit coupling on its heavy atoms can change the masses markedly.", "Coordinates of k are in the reciprocal axes of the conventional cell.", "The remaining notes are on the crystal's structure and ground state.", "The gap of an oxide of Zn, Cd, In or tetravalent Sn in r²SCAN+rVV10 is often half the real one."], "structure": {"cell": {"a": 17.217, "b": 3.792, "c": 7.438, "beta": 114.97}, "sites": [["Rb", "4i", 0.1301, 0, 0.2478], ["Tl", "4i", 0.183, 0, 0.7517], ["Cd", "4i", 0.4745, 0, 0.2901], ["O", "4i", 0.0691, 0, 0.8515], ["O", "4i", 0.3927, 0, 0.4746]], "relaxed_in": "r²SCAN+rVV10", "starting_structure": "a calculated one from the Alexandria database"}, "values": {"electron_mass_mₑ": 0.5, "electron_masses_by_direction_mₑ": {"at 3° from a": 0.38, "along b": 0.39, "at 3° from the normal to the ab plane": 1.2}, "electron_density_of_states_mass_mₑ": 0.82, "effective_density_of_conduction_states_at_300_K_per_cm3": 1.9e+19, "conduction_bottom_at": "near k = (1, 0, −0.12)", "distance_to_the_next_conduction_band_eV": 0.89, "hole_mass_mₑ": 2.3, "hole_masses_by_direction_mₑ": {"at 27° from [101]": 1.2, "along b": 3.3, "at 19° from [10−1]": 6.9}, "hole_density_of_states_mass_mₑ": 4.6, "effective_density_of_valence_states_at_300_K_per_cm3": 2.5e+20, "valence_top_at": "near k = (1, 0.25, −0.49)", "distance_to_the_next_valence_band_eV": 0.53}, "ground_state": {"method": "r²SCAN+rVV10", "program": "dft", "energy_above_hull_meV_per_atom": 117, "magnetic_order": "none"}, "run_times": {"this_property": ["r²SCAN+rVV10 single point with band energies, 5 runs (10 atoms, 48 k-points): from 9 s (bands at 86 k-points) to 72 s (bands at 320 k-points) on 16 vCPUs, summing to 1.9 min.", "r²SCAN+rVV10 single point with band energies (10 atoms, 48 k-points, bands at 2 k-points): 13 s on 4 vCPUs (Intel Xeon).", "BoltzTraP2, band interpolation and Boltzmann transport (10 atoms, 3 bands, 602 irreducible k-points): 7 s on 4 vCPUs (Intel Xeon).", "Together these used 31 vCPU-minutes."]}}